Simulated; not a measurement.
{"material": "amorphous Ti₀.₉Al₀.₁O₁.₉₅ on Ga₂AsSb", "family": "amorphous insulators on silicon, germanium and other cubic channels", "design": {"channel": "Ga2AsSb", "host": "Ti", "guest": "Al", "share": 0.1, "nitrogen": 0}, "what": "one periodic stack of amorphous Ti₀.₉Al₀.₁O₁.₉₅ and Ga₂AsSb(001), with two interfaces", "formula": "Al6Ga48Ti49As20O119Sb20", "method": "A stack is periodic, with two abrupt interfaces on Ga₂AsSb(001), and has no native oxide, interlayer, hydrogen or fixed charge. Both of the channel's faces end in Ga. The insulator has just enough extra anions to take the electrons of the faces' cut bonds. The channel is an unstrained, ordered cell of eight atoms, and not a random alloy. The insulator was melted and quenched between the faces by the learned potential PET-MAD, with every mass set to 25 u, under restraints that keep the channel whole, its back bonds free of anions, the anions apart and the film unpolarised. Then r²SCAN relaxed it for up to about eight steps at one k-point, with the channel's inner planes held, and lined up the two sides by the potentials at their atoms. The insulator's edges are medians over 6 cells of the glass alone, which PET-MAD quenched and r²SCAN relaxed. They are from PBE0 with 1/ε∞ of exact exchange, in one snapshot of PET-MAD's zero-point and 300 K vibrations. The channel's edges are HSE06's at r²SCAN's lattice, with the valence edge raised as spin–orbit coupling raises r²SCAN's. The code is our DFT code, but for the channel's lattice and spin–orbit shift and the glass's ε∞, which are VASP's.", "check_against_measurements": {"summary": "This method failed its check, against internal photoemission from one group on 12 channels and photoemission from seven groups on silicon. Between channels, a change in the insulator's conduction edge over the channel's valence edge was 0.68 eV off (root mean square), where 0.5 was allowed and predicting no change gives 0.70. A change of insulator was 0.69 eV off for electrons, against 0.64, and 0.87 for holes, against 0.92. Without silica, both were about twice as far off as predicting no change. Against internal photoemission, the conduction edges of insulators other than silica lay 0.5 eV too low on silicon, on average, and 0.5 eV too high on germanium. Barriers for holes were 0.7 eV too high on average, and Al₂O₃'s and HfO₂'s on silicon 0.9 to 2.3 eV too high. Nine of the alloy channels weren't compared, SiGe among them. The channel's gap, which the barrier for electrons subtracts, is unchecked, as are the density, the permittivity and the bonds.", "properties": {}}, "caveats": ["The potential feels no long-range field, and it sets where the ions near the interface end up, and so the interface's dipole. Melting eight pairs again in r²SCAN moved their mean barriers by up to 0.7 eV, and the standard errors leave that out.", "A stack has a gap if r²SCAN gives it over 0.3 eV at its one k-point. The others are averaged in, and the mean is unsound if they are the majority.", "By our own rule, a cell is partly crystallised if its cations' strongest Bragg peak is over half a perfect crystal's. Glassy ones have 0.15 to 0.4 of it, and some lie between.", "The hybrid's gaps of these glasses can miss those of real films by about 2 eV either way. Silica's is 9.9 eV against a measured 8.9 (Afanas'ev and Stesmans, 2000)."], "this_stack": {"electron_barrier_ev": 0.721, "hole_barrier_ev": 3.628, "r2scan_gap_at_one_k_point_ev": 0.417}, "mean_of_all_stacks": {"electron_barrier_ev": 1.006, "hole_barrier_ev": 3.342, "percent_with_a_gap": 100.0}, "partly_crystallised": false, "strongest_bragg_peak_of_the_cations": 0.143, "mean_atom_of_the_channel_faces": {"bonds_to_insulator_anions": 2.062, "bonds_to_insulator_cations": 0.188, "bonds_along_the_face": 0.0, "share_with_under_four_bonds": 0.0}, "largest_force_left_ev_angstrom": 0.061, "quench_ps": 13.8, "structure_from_learned_potential": {"lattice_angstrom": [[11.814, 0.0, 0.0], [0.0, 11.814, 0.0], [0.0, 0.0, 34.7]], "sites_fractional": [["Ga", 0.0225, 0.0087, 0.425], ["Ga", 0.2224, 0.2188, 0.4304], ["Ga", 0.9874, 0.4668, 0.429], ["Ga", 0.2797, 0.799, 0.4305], ["Ga", 0.4781, 0.9912, 0.4211], ["Ga", 0.7761, 0.2827, 0.4337], ["Ga", 0.5408, 0.51, 0.4272], ["Ga", 0.735, 0.744, 0.4181], ["As", 0.1219, 0.364, 0.3864], ["Sb", 0.3646, 0.1309, 0.3794], ["As", 0.1328, 0.8778, 0.383], ["Sb", 0.3737, 0.624, 0.3913], ["As", 0.6364, 0.3734, 0.3843], ["Sb", 0.8678, 0.1254, 0.3875], ["As", 0.6184, 0.8792, 0.3818], ["Sb", 0.8857, 0.6219, 0.3838], ["Ga", 0.006, 0.2461, 0.3425], ["Ga", 0.2373, 0.0008, 0.3388], ["Ga", 0.013, 0.7529, 0.3414], ["Ga", 0.241, 0.4983, 0.345], ["Ga", 0.5116, 0.2539, 0.3414], ["Ga", 0.7392, 0.0014, 0.3414], ["Ga", 0.503, 0.7434, 0.3426], ["Ga", 0.7453, 0.5046, 0.3408], ["As", 0.125, 0.125, 0.2979], ["Sb", 0.375, 0.375, 0.2979], ["As", 0.125, 0.625, 0.2979], ["Sb", 0.375, 0.875, 0.2979], ["As", 0.625, 0.125, 0.2979], ["Sb", 0.875, 0.375, 0.2979], ["As", 0.625, 0.625, 0.2979], ["Sb", 0.875, 0.875, 0.2979], ["Ga", 0.0087, 0.0, 0.2553], ["Ga", 0.2413, 0.25, 0.2553], ["Ga", 0.0087, 0.5, 0.2553], ["Ga", 0.2413, 0.75, 0.2553], ["Ga", 0.5087, 0.0, 0.2553], ["Ga", 0.7413, 0.25, 0.2553], ["Ga", 0.5087, 0.5, 0.2553], ["Ga", 0.7413, 0.75, 0.2553], ["As", 0.125, 0.375, 0.2128], ["Sb", 0.375, 0.125, 0.2128], ["As", 0.125, 0.875, 0.2128], ["Sb", 0.375, 0.625, 0.2128], ["As", 0.625, 0.375, 0.2128], ["Sb", 0.875, 0.125, 0.2128], ["As", 0.625, 0.875, 0.2128], ["Sb", 0.875, 0.625, 0.2128], ["Ga", 0.0087, 0.25, 0.1702], ["Ga", 0.2413, 0.0, 0.1702], ["Ga", 0.0087, 0.75, 0.1702], ["Ga", 0.2413, 0.5, 0.1702], ["Ga", 0.5087, 0.25, 0.1702], ["Ga", 0.7413, 0.0, 0.1702], ["Ga", 0.5087, 0.75, 0.1702], ["Ga", 0.7413, 0.5, 0.1702], ["As", 0.125, 0.125, 0.1277], ["Sb", 0.375, 0.375, 0.1277], ["As", 0.125, 0.625, 0.1277], ["Sb", 0.375, 0.875, 0.1277], ["As", 0.625, 0.125, 0.1277], ["Sb", 0.875, 0.375, 0.1277], ["As", 0.625, 0.625, 0.1277], ["Sb", 0.875, 0.875, 0.1277], ["Ga", 0.0141, 0.9994, 0.0848], ["Ga", 0.2435, 0.2403, 0.0858], ["Ga", 0.0082, 0.5004, 0.0857], ["Ga", 0.2434, 0.743, 0.0864], ["Ga", 0.5062, 0.0058, 0.0844], ["Ga", 0.7407, 0.2452, 0.084], ["Ga", 0.5115, 0.503, 0.0827], ["Ga", 0.7423, 0.7416, 0.0846], ["As", 0.1126, 0.3585, 0.0465], ["Sb", 0.3831, 0.1372, 0.0412], ["As", 0.1356, 0.871, 0.0456], ["Sb", 0.3716, 0.6281, 0.0394], ["As", 0.6304, 0.3726, 0.0402], ["Sb", 0.8685, 0.1107, 0.0413], ["As", 0.6213, 0.8701, 0.0459], ["Sb", 0.8804, 0.6197, 0.0408], ["Ga", 0.981, 0.2538, 0.0003], ["Ga", 0.2714, 0.9802, 0.0042], ["Ga", 0.9962, 0.7771, 0.0041], ["Ga", 0.2494, 0.4602, 0.0095], ["Ga", 0.4935, 0.2979, 0.9911], ["Ga", 0.7656, 0.9467, 0.0024], ["Ga", 0.4866, 0.79, 0.9985], ["Ga", 0.7836, 0.4599, 0.9994], ["Ti", 0.4276, 0.2269, 0.7482], ["Ti", 0.8819, 0.729, 0.6666], ["O", 0.9463, 0.4101, 0.7319], ["Ti", 0.1452, 0.3473, 0.628], ["Ti", 0.0388, 0.4881, 0.7736], ["Ti", 0.7089, 0.4009, 0.6087], ["O", 0.5117, 0.6039, 0.6262], ["Ti", 0.3549, 0.4391, 0.9348], ["O", 0.1477, 0.5282, 0.7427], ["Al", 0.878, 0.8571, 0.4952], ["Ti", 0.7038, 0.1669, 0.7644], ["Ti", 0.588, 0.4573, 0.524], ["O", 0.3689, 0.5215, 0.7516], ["O", 0.7668, 0.7395, 0.6333], ["O", 0.2054, 0.5, 0.9576], ["O", 0.9415, 0.0777, 0.6147], ["O", 0.942, 0.0947, 0.6844], ["O", 0.1557, 0.1913, 0.5241], ["Ti", 0.8959, 0.6747, 0.82], ["O", 0.3716, 0.9116, 0.4446], ["O", 0.8866, 0.5597, 0.7765], ["O", 0.5143, 0.4143, 0.9514], ["Ti", 0.0312, 0.0993, 0.5046], ["Ti", 0.2773, 0.0824, 0.8696], ["Ti", 0.9325, 0.065, 0.7359], ["O", 0.5549, 0.638, 0.7634], ["Ti", 0.9602, 0.3513, 0.9212], ["O", 0.8935, 0.3648, 0.9765], ["Ti", 0.5381, 0.2421, 0.4761], ["Ti", 0.8746, 0.194, 0.6384], ["O", 0.207, 0.9183, 0.7771], ["O", 0.1417, 0.2131, 0.6016], ["Ti", 0.7996, 0.8615, 0.7501], ["O", 0.9468, 0.9159, 0.746], ["O", 0.6944, 0.248, 0.4815], ["O", 0.9623, 0.5145, 0.9245], ["Ti", 0.3995, 0.2497, 0.6605], ["Ti", 0.3953, 0.7321, 0.6176], ["Ti", 0.815, 0.231, 0.8528], ["O", 0.9381, 0.5822, 0.6692], ["O", 0.4811, 0.5221, 0.8329], ["O", 0.0687, 0.548, 0.4621], ["O", 0.3552, 0.5448, 0.6811], ["O", 0.5222, 0.166, 0.9646], ["O", 0.8135, 0.9252, 0.5352], ["O", 0.2755, 0.3944, 0.5411], ["Ti", 0.6975, 0.0099, 0.9075], ["O", 0.7107, 0.1933, 0.8152], ["O", 0.9857, 0.3081, 0.6471], ["Ti", 0.0993, 0.5934, 0.9342], ["Ti", 0.0943, 0.6679, 0.4934], ["Ti", 0.1744, 0.0898, 0.5752], ["O", 0.1159, 0.4505, 0.5953], ["O", 0.4066, 0.917, 0.9765], ["O", 0.6413, 0.5609, 0.8925], ["Ti", 0.6255, 0.0639, 0.6476], ["O", 0.2589, 0.4827, 0.8255], ["O", 0.3141, 0.5743, 0.5999], ["O", 0.3071, 0.3689, 0.8923], ["Ti", 0.2631, 0.4626, 0.7098], ["Ti", 0.8936, 0.8329, 0.8985], ["Ti", 0.9637, 0.4364, 0.6812], ["O", 0.0772, 0.3515, 0.8856], ["O", 0.5192, 0.7775, 0.495], ["Ti", 0.1929, 0.6238, 0.8381], ["Ti", 0.6185, 0.5726, 0.8393], ["O", 0.8105, 0.2616, 0.5935], ["O", 0.1306, 0.4287, 0.6772], ["O", 0.7643, 0.1403, 0.8902], ["O", 0.0157, 0.2101, 0.9476], ["O", 0.9617, 0.953, 0.922], ["O", 0.3419, 0.3547, 0.9843], ["O", 0.1593, 0.6183, 0.5368], ["Ti", 0.4874, 0.8872, 0.72], ["Ti", 0.7706, 0.2258, 0.5401], ["Ti", 0.7966, 0.4254, 0.7747], ["O", 0.4239, 0.3277, 0.785], ["O", 0.9597, 0.7748, 0.8555], ["O", 0.0554, 0.6087, 0.8126], ["Ti", 0.2969, 0.2589, 0.5225], ["O", 0.8761, 0.3494, 0.8105], ["Ti", 0.562, 0.5643, 0.9393], ["Al", 0.3907, 0.4657, 0.7988], ["O", 0.6332, 0.6337, 0.4402], ["Ti", 0.6411, 0.7002, 0.6083], ["O", 0.108, 0.1223, 0.4519], ["O", 0.0935, 0.3558, 0.7991], ["O", 0.3112, 0.1334, 0.7584], ["O", 0.5466, 0.0044, 0.9002], ["O", 0.5339, 0.8009, 0.6257], ["O", 0.8139, 0.7613, 0.7108], ["O", 0.2421, 0.2109, 0.8403], ["O", 0.6932, 0.3664, 0.5493], ["Ti", 0.9957, 0.2304, 0.7946], ["O", 0.347, 0.0999, 0.9164], ["O", 0.0717, 0.116, 0.7621], ["Ti", 0.0244, 0.992, 0.6503], ["O", 0.3312, 0.1179, 0.6571], ["O", 0.5239, 0.2465, 0.6942], ["Ti", 0.806, 0.5643, 0.909], ["O", 0.3206, 0.261, 0.4705], ["O", 0.7083, 0.3207, 0.739], ["O", 0.781, 0.3904, 0.6603], ["O", 0.9735, 0.8507, 0.6539], ["O", 0.7654, 0.8938, 0.8817], ["O", 0.162, 0.6309, 0.8888], ["O", 0.5593, 0.9793, 0.6841], ["Ti", 0.4902, 0.1138, 0.5637], ["O", 0.8775, 0.382, 0.4507], ["O", 0.8145, 0.5922, 0.853], ["O", 0.9571, 0.9742, 0.4735], ["O", 0.5708, 0.3733, 0.6331], ["O", 0.4698, 0.7459, 0.7031], ["Ti", 0.2066, 0.0291, 0.7451], ["O", 0.3249, 0.3528, 0.6287], ["O", 0.3071, 0.8328, 0.6451], ["O", 0.7716, 0.03, 0.7463], ["O", 0.8395, 0.3526, 0.8914], ["O", 0.2789, 0.7333, 0.8225], ["O", 0.9662, 0.746, 0.503], ["O", 0.1371, 0.054, 0.8867], ["O", 0.7308, 0.1666, 0.6631], ["O", 0.8801, 0.1992, 0.7602], ["O", 0.5316, 0.4158, 0.4735], ["O", 0.3427, 0.9545, 0.7131], ["O", 0.4858, 0.4643, 0.5628], ["O", 0.6708, 0.114, 0.5505], ["Ti", 0.6455, 0.3572, 0.6895], ["O", 0.3308, 0.1187, 0.5617], ["O", 0.0723, 0.0111, 0.5443], ["O", 0.5619, 0.6929, 0.9665], ["Ti", 0.2005, 0.3482, 0.8541], ["O", 0.5281, 0.1129, 0.4525], ["O", 0.9049, 0.1804, 0.5195], ["O", 0.8, 0.7737, 0.7932], ["O", 0.4392, 0.8496, 0.7776], ["O", 0.3324, 0.9681, 0.8431], ["O", 0.3857, 0.7739, 0.569], ["O", 0.6846, 0.4763, 0.8023], ["O", 0.3278, 0.3138, 0.7065], ["O", 0.9493, 0.1643, 0.8386], ["O", 0.6028, 0.726, 0.835], ["Al", 0.3161, 0.8687, 0.8068], ["O", 0.5842, 0.4904, 0.7026], ["O", 0.1611, 0.9941, 0.6196], ["O", 0.1403, 0.9946, 0.6929], ["O", 0.6323, 0.8632, 0.7481], ["O", 0.8784, 0.8566, 0.987], ["Al", 0.6404, 0.7042, 0.4863], ["O", 0.1622, 0.0174, 0.9687], ["O", 0.71, 0.5447, 0.5998], ["Ti", 0.6934, 0.9478, 0.5629], ["O", 0.7067, 0.9785, 0.614], ["Al", 0.4957, 0.8205, 0.5406], ["O", 0.5183, 0.1399, 0.6149], ["Ti", 0.2728, 0.9699, 0.664], ["Ti", 0.4649, 0.0439, 0.9422], ["Ti", 0.4328, 0.4801, 0.6112], ["O", 0.1924, 0.7617, 0.4701], ["Ti", 0.5725, 0.7699, 0.7866], ["O", 0.555, 0.1392, 0.7586], ["Al", 0.2165, 0.517, 0.5645], ["O", 0.0708, 0.7124, 0.9624], ["O", 0.6968, 0.9924, 0.9582], ["Ti", 0.4762, 0.5932, 0.7185], ["O", 0.7574, 0.7934, 0.4702], ["O", 0.4804, 0.2326, 0.5259], ["Ti", 0.0671, 0.0591, 0.9324], ["O", 0.5216, 0.9679, 0.5502], ["O", 0.639, 0.7889, 0.5616], ["O", 0.6527, 0.5865, 0.517], ["O", 0.7267, 0.5179, 0.954], ["O", 0.8376, 0.702, 0.9224], ["O", 0.4119, 0.5745, 0.9222]]}, "structure_after_r2scan": {"lattice_angstrom": [[11.814, 0.0, 0.0], [0.0, 11.814, 0.0], [0.0, 0.0, 34.7]], "sites_fractional": [["Ga", 0.0237, 0.01, 0.4222], ["Ga", 0.2259, 0.2216, 0.4276], ["Ga", 0.9828, 0.4668, 0.4307], ["Ga", 0.2755, 0.7994, 0.429], ["Ga", 0.4755, 0.9856, 0.4215], ["Ga", 0.7695, 0.2865, 0.4321], ["Ga", 0.541, 0.5168, 0.4236], ["Ga", 0.739, 0.7491, 0.4145], ["As", 0.1204, 0.3667, 0.3873], ["Sb", 0.3683, 0.1289, 0.3789], ["As", 0.1333, 0.8795, 0.3814], ["Sb", 0.372, 0.6265, 0.3904], ["As", 0.6361, 0.3767, 0.3827], ["Sb", 0.8656, 0.1269, 0.3876], ["As", 0.6169, 0.8806, 0.3807], ["Sb", 0.89, 0.6222, 0.384], ["Ga", 0.0059, 0.2465, 0.3426], ["Ga", 0.2386, 0.0022, 0.3378], ["Ga", 0.0135, 0.7526, 0.3404], ["Ga", 0.2403, 0.4987, 0.3445], ["Ga", 0.5124, 0.2544, 0.3404], ["Ga", 0.7396, 0.003, 0.3407], ["Ga", 0.5024, 0.7428, 0.3417], ["Ga", 0.7488, 0.5077, 0.3401], ["As", 0.125, 0.125, 0.2979], ["Sb", 0.375, 0.375, 0.2979], ["As", 0.125, 0.625, 0.2979], ["Sb", 0.375, 0.875, 0.2979], ["As", 0.625, 0.125, 0.2979], ["Sb", 0.875, 0.375, 0.2979], ["As", 0.625, 0.625, 0.2979], ["Sb", 0.875, 0.875, 0.2979], ["Ga", 0.0087, 0.0, 0.2553], ["Ga", 0.2413, 0.25, 0.2553], ["Ga", 0.0087, 0.5, 0.2553], ["Ga", 0.2413, 0.75, 0.2553], ["Ga", 0.5087, 0.0, 0.2553], ["Ga", 0.7413, 0.25, 0.2553], ["Ga", 0.5087, 0.5, 0.2553], ["Ga", 0.7413, 0.75, 0.2553], ["As", 0.125, 0.375, 0.2128], ["Sb", 0.375, 0.125, 0.2128], ["As", 0.125, 0.875, 0.2128], ["Sb", 0.375, 0.625, 0.2128], ["As", 0.625, 0.375, 0.2128], ["Sb", 0.875, 0.125, 0.2128], ["As", 0.625, 0.875, 0.2128], ["Sb", 0.875, 0.625, 0.2128], ["Ga", 0.0087, 0.25, 0.1702], ["Ga", 0.2413, 0.0, 0.1702], ["Ga", 0.0087, 0.75, 0.1702], ["Ga", 0.2413, 0.5, 0.1702], ["Ga", 0.5087, 0.25, 0.1702], ["Ga", 0.7413, 0.0, 0.1702], ["Ga", 0.5087, 0.75, 0.1702], ["Ga", 0.7413, 0.5, 0.1702], ["As", 0.125, 0.125, 0.1277], ["Sb", 0.375, 0.375, 0.1277], ["As", 0.125, 0.625, 0.1277], ["Sb", 0.375, 0.875, 0.1277], ["As", 0.625, 0.125, 0.1277], ["Sb", 0.875, 0.375, 0.1277], ["As", 0.625, 0.625, 0.1277], ["Sb", 0.875, 0.875, 0.1277], ["Ga", 0.0154, 0.9995, 0.0846], ["Ga", 0.2425, 0.2422, 0.0856], ["Ga", 0.0077, 0.5011, 0.0856], ["Ga", 0.2441, 0.7435, 0.0861], ["Ga", 0.508, 0.0049, 0.0844], ["Ga", 0.742, 0.2459, 0.0841], ["Ga", 0.5133, 0.5035, 0.0824], ["Ga", 0.7424, 0.7422, 0.084], ["As", 0.1134, 0.3604, 0.0447], ["Sb", 0.3815, 0.1352, 0.0407], ["As", 0.138, 0.8721, 0.0444], ["Sb", 0.3751, 0.6317, 0.0384], ["As", 0.6368, 0.3748, 0.0392], ["Sb", 0.8725, 0.1135, 0.0406], ["As", 0.6256, 0.8737, 0.044], ["Sb", 0.883, 0.6215, 0.0397], ["Ga", 0.9849, 0.2537, 0.9982], ["Ga", 0.2738, 0.9776, 0.0016], ["Ga", 0.9989, 0.7774, 0.0025], ["Ga", 0.2523, 0.4652, 0.0094], ["Ga", 0.4935, 0.2932, 0.9945], ["Ga", 0.7737, 0.9512, 0.0008], ["Ga", 0.4922, 0.7907, 0.997], ["Ga", 0.7918, 0.4618, 0.9971], ["Ti", 0.4347, 0.2291, 0.7433], ["Ti", 0.889, 0.732, 0.6601], ["O", 0.9454, 0.4217, 0.7249], ["Ti", 0.152, 0.3496, 0.6245], ["Ti", 0.0415, 0.4932, 0.7668], ["Ti", 0.7207, 0.41, 0.603], ["O", 0.517, 0.6037, 0.6209], ["Ti", 0.3694, 0.4438, 0.9369], ["O", 0.1527, 0.5397, 0.7375], ["Al", 0.8782, 0.8621, 0.4933], ["Ti", 0.7152, 0.1698, 0.7583], ["Ti", 0.5987, 0.4629, 0.5179], ["O", 0.375, 0.5222, 0.7495], ["O", 0.7683, 0.75, 0.6296], ["O", 0.2148, 0.5047, 0.956], ["O", 0.9479, 0.0791, 0.609], ["O", 0.9489, 0.0907, 0.6792], ["O", 0.1581, 0.1969, 0.5201], ["Ti", 0.8975, 0.6764, 0.8149], ["O", 0.3642, 0.9124, 0.4454], ["O", 0.887, 0.5664, 0.7711], ["O", 0.5234, 0.4234, 0.9548], ["Ti", 0.0321, 0.1037, 0.5002], ["Ti", 0.2829, 0.0755, 0.8667], ["Ti", 0.9428, 0.0625, 0.7308], ["O", 0.5692, 0.6369, 0.7592], ["Ti", 0.9697, 0.351, 0.9192], ["O", 0.8999, 0.3649, 0.9731], ["Ti", 0.5206, 0.2447, 0.4721], ["Ti", 0.8787, 0.1973, 0.6319], ["O", 0.2206, 0.9161, 0.7735], ["O", 0.1469, 0.2158, 0.5982], ["Ti", 0.8056, 0.8622, 0.7447], ["O", 0.9534, 0.9143, 0.7448], ["O", 0.686, 0.2542, 0.4808], ["O", 0.9714, 0.5149, 0.9224], ["Ti", 0.4038, 0.2478, 0.6558], ["Ti", 0.3975, 0.7283, 0.6132], ["Ti", 0.8297, 0.2344, 0.8472], ["O", 0.9477, 0.5866, 0.6607], ["O", 0.4839, 0.5176, 0.8301], ["O", 0.0609, 0.5401, 0.467], ["O", 0.357, 0.5517, 0.6791], ["O", 0.5208, 0.1718, 0.9616], ["O", 0.8122, 0.9344, 0.5327], ["O", 0.2781, 0.3985, 0.5384], ["Ti", 0.7063, 0.0175, 0.9051], ["O", 0.7257, 0.1961, 0.8087], ["O", 0.9904, 0.3085, 0.6425], ["Ti", 0.1086, 0.5956, 0.9321], ["Ti", 0.0883, 0.669, 0.4935], ["Ti", 0.1762, 0.0935, 0.5705], ["O", 0.1189, 0.4536, 0.5926], ["O", 0.413, 0.92, 0.9745], ["O", 0.6519, 0.5579, 0.8897], ["Ti", 0.6258, 0.0773, 0.646], ["O", 0.263, 0.4751, 0.8247], ["O", 0.3203, 0.5725, 0.5965], ["O", 0.3341, 0.3618, 0.8946], ["Ti", 0.2669, 0.466, 0.7066], ["Ti", 0.8955, 0.8368, 0.8917], ["Ti", 0.9642, 0.4406, 0.6745], ["O", 0.0959, 0.3537, 0.8863], ["O", 0.5238, 0.7871, 0.4912], ["Ti", 0.1955, 0.62, 0.8345], ["Ti", 0.6212, 0.5683, 0.8371], ["O", 0.8138, 0.2635, 0.589], ["O", 0.1367, 0.4266, 0.6738], ["O", 0.7791, 0.1417, 0.8839], ["O", 0.0207, 0.2075, 0.9451], ["O", 0.9634, 0.953, 0.9167], ["O", 0.3477, 0.3598, 0.9855], ["O", 0.1634, 0.6284, 0.5365], ["Ti", 0.4951, 0.8852, 0.7164], ["Ti", 0.7665, 0.2314, 0.5319], ["Ti", 0.8003, 0.4305, 0.77], ["O", 0.4274, 0.3253, 0.7815], ["O", 0.9589, 0.7854, 0.8469], ["O", 0.0567, 0.6041, 0.8093], ["Ti", 0.2994, 0.2625, 0.52], ["O", 0.8884, 0.3549, 0.8031], ["Ti", 0.5737, 0.5671, 0.938], ["Al", 0.3927, 0.4621, 0.7961], ["O", 0.6351, 0.6396, 0.4364], ["Ti", 0.6442, 0.7062, 0.6043], ["O", 0.1105, 0.1249, 0.4493], ["O", 0.1008, 0.3568, 0.784], ["O", 0.3224, 0.1304, 0.7526], ["O", 0.5557, 0.0141, 0.8983], ["O", 0.5341, 0.8003, 0.6233], ["O", 0.8286, 0.7615, 0.7059], ["O", 0.2568, 0.2113, 0.8399], ["O", 0.705, 0.3769, 0.5454], ["Ti", 0.0082, 0.2328, 0.7867], ["O", 0.3485, 0.095, 0.9135], ["O", 0.082, 0.1126, 0.7564], ["Ti", 0.0304, 0.9935, 0.6442], ["O", 0.3312, 0.1186, 0.6556], ["O", 0.5331, 0.2445, 0.6872], ["Ti", 0.8176, 0.5664, 0.9059], ["O", 0.3354, 0.2621, 0.4678], ["O", 0.7168, 0.3237, 0.7333], ["O", 0.7907, 0.3999, 0.6558], ["O", 0.981, 0.8513, 0.6472], ["O", 0.7627, 0.8948, 0.8791], ["O", 0.1662, 0.6328, 0.885], ["O", 0.5605, 0.9851, 0.6804], ["Ti", 0.493, 0.1206, 0.5608], ["O", 0.8703, 0.3828, 0.4512], ["O", 0.824, 0.5948, 0.8492], ["O", 0.9603, 0.9764, 0.4716], ["O", 0.5841, 0.3795, 0.6267], ["O", 0.479, 0.7432, 0.6993], ["Ti", 0.2176, 0.0239, 0.7404], ["O", 0.3329, 0.3534, 0.6243], ["O", 0.3082, 0.8281, 0.6409], ["O", 0.7806, 0.0309, 0.7403], ["O", 0.8557, 0.3538, 0.8861], ["O", 0.2838, 0.7263, 0.8174], ["O", 0.9622, 0.7499, 0.5045], ["O", 0.1408, 0.0533, 0.8832], ["O", 0.7372, 0.1785, 0.6601], ["O", 0.892, 0.2, 0.7528], ["O", 0.533, 0.423, 0.4699], ["O", 0.3472, 0.9482, 0.7088], ["O", 0.4933, 0.4671, 0.5564], ["O", 0.6666, 0.1214, 0.5475], ["Ti", 0.6549, 0.3567, 0.6834], ["O", 0.3326, 0.1242, 0.558], ["O", 0.0738, 0.0166, 0.5404], ["O", 0.5715, 0.6961, 0.9646], ["Ti", 0.2264, 0.3468, 0.859], ["O", 0.526, 0.1094, 0.4536], ["O", 0.9029, 0.1838, 0.5144], ["O", 0.7877, 0.7727, 0.7878], ["O", 0.455, 0.8471, 0.7744], ["O", 0.3393, 0.9601, 0.8403], ["O", 0.3912, 0.7719, 0.5648], ["O", 0.6908, 0.4727, 0.8005], ["O", 0.3393, 0.3188, 0.7031], ["O", 0.965, 0.1733, 0.8329], ["O", 0.6068, 0.7209, 0.8318], ["Al", 0.3292, 0.8621, 0.803], ["O", 0.5858, 0.4862, 0.698], ["O", 0.1688, 0.9964, 0.6151], ["O", 0.1453, 0.9888, 0.6886], ["O", 0.6407, 0.8648, 0.7412], ["O", 0.8858, 0.862, 0.9845], ["Al", 0.6428, 0.7117, 0.4818], ["O", 0.1649, 0.0113, 0.9649], ["O", 0.7176, 0.5547, 0.5953], ["Ti", 0.693, 0.9579, 0.5606], ["O", 0.7044, 0.992, 0.612], ["Al", 0.4987, 0.8262, 0.5369], ["O", 0.516, 0.1497, 0.6125], ["Ti", 0.2768, 0.9658, 0.6599], ["Ti", 0.4695, 0.0467, 0.9402], ["Ti", 0.4431, 0.4788, 0.6046], ["O", 0.1784, 0.7581, 0.4655], ["Ti", 0.5943, 0.7671, 0.7826], ["O", 0.5658, 0.1456, 0.7529], ["Al", 0.2188, 0.5209, 0.5617], ["O", 0.0779, 0.7111, 0.9609], ["O", 0.7097, 0.0033, 0.9557], ["Ti", 0.4821, 0.592, 0.7156], ["O", 0.7604, 0.8002, 0.4669], ["O", 0.4799, 0.2402, 0.5239], ["Ti", 0.0708, 0.0572, 0.929], ["O", 0.5204, 0.9731, 0.5485], ["O", 0.6402, 0.798, 0.559], ["O", 0.6567, 0.5959, 0.5133], ["O", 0.7394, 0.5227, 0.9511], ["O", 0.8525, 0.7051, 0.9177], ["O", 0.4239, 0.5761, 0.9204]]}, "definitions": "The barrier for holes is the channel's valence edge less the insulator's, and that for electrons is the insulator's conduction edge less the channel's. By our own rule, the glass's valence edge passes over one filled level for every 20 anions, which in oxides usually puts it 0.2 to 0.7 eV under the highest, and with nitrogen can put it further. Its conduction edge passes over up to as many empty levels that are spread over fewer than ten atoms.", "run_times": ["r²SCAN and HSE06 on the channel's crystal in our DFT code (8 atoms): 91 s on 16 vCPUs (AMD EPYC).", "melt, quench and vibrations of the glass with PET-MAD, 6 runs (106 atoms): 2,330 to 3,290 s each on 4 vCPUs (AMD EPYC).", "r²SCAN relaxation of the glass in our DFT code, 6 runs (106 atoms): 191 to 702 s each on 16 vCPUs (AMD EPYC, Intel Xeon).", "levels of the glass in our DFT code, once with HSE06 and twice with dielectric-dependent PBE0, 6 runs (106 atoms): 245 to 395 s each on 16 vCPUs (AMD EPYC).", "melt and quench of the insulator on the channel with PET-MAD, 10 runs (262 atoms): 680 to 1,458 s each on 16 vCPUs (AMD EPYC, Intel Xeon).", "r²SCAN relaxation of the stack in our DFT code, 10 runs (262 atoms): 291 to 994 s each on 16 vCPUs (AMD EPYC, Intel Xeon)."]}